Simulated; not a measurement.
{"formula": "TiNb3O6", "space_group": "R-3", "property": "Seebeck coefficient against doping and temperature", "of": {"carriers": "holes"}, "method": {"name": "Boltzmann equation at a constant relaxation time, on HSE06's bands with spin–orbit coupling, as our own script fitted them to its levels and r²SCAN's", "program": "The DFT code and BoltzTraP2 26.3.1", "known_error": "In our tests on 16 doped crystals with gaps under 1 eV in r²SCAN, it missed 66 measured coefficients by 20 μV/K in the median, and nine in ten by under 70."}, "notes": ["BoltzTraP2 interpolated the bands from 112 k-points that symmetry leaves distinct, and misses further points near the edges by about 1 meV.", "Each mass is that of one parabolic band with as many holes and the same conductivity or Seebeck coefficient. Those are of the holes alone, and count the undoped crystal's own among them.", "The values without an axis are for grains of all orientations side by side.", "While one sign of carrier conducts, the coefficient depends on how the relaxation time changes with energy, and not on its length. The second set of values has scattering in proportion to the density of states, which in doped crystals missed measurements by more, nearly always falling short, and sometimes had the wrong sign.", "The highest power factor is sought among the dopings of 10¹⁷ to 10²¹ per cm³ that give the coefficient the carriers' own sign, and leave the Fermi level within 0.5 eV of the gap.", "Doping only moves the Fermi level in the static crystal's bands, which is crude at 10²¹ per cm³. Phonon drag and polarons are left out, and whether the crystal can be so doped or so heated isn't calculated.", "The remaining notes are on the crystal's structure and ground state.", "In our tests on oxides, the gap in r²SCAN with a U missed measured ones by 0.5 eV on average, and was about as often too wide as too narrow."], "caution": "Some of these results are doubtful; see the notes after them.", "values": {"net_doping_per_cm3": [1e+18, 1e+19, 1e+20, 1e+21], "seebeck_coefficient_microvolt_per_K": {"300 K": [664, 466, 270, 93], "600 K": [730, 532, 334, 138], "900 K": [706, 557, 359, 158]}, "seebeck_coefficient_with_scattering_by_density_of_states_microvolt_per_K": {"300 K": [625, 427, 234, 72], "600 K": [700, 502, 304, 114], "900 K": [696, 533, 335, 136]}, "seebeck_coefficient_by_axis_microvolt_per_K": {"a": {"300 K": [666, 468, 272, 94], "600 K": [731, 532, 334, 138], "900 K": [718, 557, 359, 157]}, "c": {"300 K": [631, 433, 237, 71], "600 K": [711, 513, 316, 135], "900 K": [463, 561, 368, 180]}}, "conductivity_over_relaxation_time_1e18_per_ohm_m_s": {"300 K": [0.011, 0.11, 1.1, 9.7], "600 K": [0.0093, 0.093, 0.93, 8.4], "900 K": [0.0084, 0.078, 0.77, 7.0]}, "conductivity_over_relaxation_time_by_axis_1e18_per_ohm_m_s": {"a": {"300 K": [0.015, 0.15, 1.5, 14], "600 K": [0.013, 0.13, 1.3, 12], "900 K": [0.012, 0.11, 1.1, 10]}, "c": {"300 K": [0.0017, 0.017, 0.16, 1.0], "600 K": [0.0012, 0.012, 0.11, 0.92], "900 K": [0.0012, 0.0094, 0.093, 0.82]}}, "undoped_seebeck_coefficient_microvolt_per_K": {"900 K": 183}, "undoped_seebeck_coefficient_with_scattering_by_density_of_states_microvolt_per_K": {"900 K": 311}, "undoped_seebeck_coefficient_by_axis_microvolt_per_K": {"a": {"900 K": 312}, "c": {"900 K": -599}}, "undoped_conductivity_over_relaxation_time_1e18_per_ohm_m_s": {"900 K": 0.0027}, "undoped_conductivity_over_relaxation_time_by_axis_1e18_per_ohm_m_s": {"a": {"900 K": 0.0035}, "c": {"900 K": 0.0012}}, "undoped_carriers_of_each_sign_per_cm3": {"900 K": 2.1e+17}, "fermi_level_below_the_valence_band_top_eV": {"300 K": [-0.14, -0.08, -0.02, 0.08], "600 K": [-0.33, -0.21, -0.09, 0.06], "900 K": [-0.54, -0.36, -0.18, 0.03]}, "conductivity_mass_in_electron_masses": {"300 K": [2.6, 2.6, 2.7, 2.9], "600 K": [3.0, 3.0, 3.0, 3.3], "900 K": [3.6, 3.6, 3.6, 4.0]}, "seebeck_mass_in_electron_masses": {"300 K": [3.8, 3.7, 3.7, 3.3], "600 K": [3.1, 3.1, 3.1, 2.7], "900 K": [2.5, 2.5, 2.5, 2.2]}, "highest_power_factor_over_relaxation_time_1e10_W_per_m_K2_s": {"300 K": 10, "600 K": 17, "900 K": 18}, "doping_at_that_power_factor_per_cm3": {"300 K": 4e+20, "600 K": 6e+20, "900 K": 7e+20}, "seebeck_coefficient_at_that_power_factor_microvolt_per_K": {"300 K": 159, "600 K": 180, "900 K": 192}, "gap_of_these_bands_eV": 1.36}, "structure": {"cell": {"a": 7.933, "c": 14.421}, "sites": [["Ti", "6c", 0, 0, 0.2266], ["Nb", "18f", 0.0215, 0.2169, 0.4223], ["O", "18f", 0.0271, 0.2063, 0.6732], ["O", "18f", 0.0768, 0.2377, 0.1666]], "relaxed_in": "r²SCAN+U (U = 1.4 eV on Ti)", "starting_structure": "a calculated one from the Materials Project"}, "ground_state": {"method": "r²SCAN+U", "program": "dft", "energy_above_hull_meV_per_atom": 0, "magnetic_order": "none"}, "notes_on_the_results": {"notes": ["The bands are r²SCAN's, corrected by a fit to HSE06's own levels at 36 k-points. Near the edges the fit misses a point that is left out of it by about 4 meV, on average.", "The bands have a gap of 1.36 eV, against a gap of 0.72 eV in r²SCAN with spin–orbit coupling.", "Within 0.3 eV of their top, the valence bands have maxima at Γ (one valley).", "The undoped crystal's own electrons and holes change the coefficient by 10 μV/K or more up to 10¹⁸ per cm³ at 900 K, and the second set's often at heavier doping and lower temperature too. Those values hang on the gap, and on giving electrons and holes the same relaxation time.", "The undoped values hang on the gap, and the coefficient above all on the assumption that electrons and holes have the same relaxation time. At 300 and 600 K the gap is too wide for the sums to give them."]}, "run_times": {"this_property": ["r²SCAN single point (20 atoms, 50 k-points): 9 s on 4 vCPUs (AMD EPYC).", "r²SCAN single point (20 atoms, 162 k-points): 4 s on 16 vCPUs (AMD EPYC).", "r²SCAN single point with band energies, 2 runs (20 atoms, 80 k-points): 5 s (bands at 34 k-points) and 16 s (bands at 104 k-points) on 16 vCPUs.", "r²SCAN+SOC single point with band energies, 5 runs (20 atoms, 80 k-points): from 35 s (bands at 15 k-points) to 90 s (bands at 6 k-points) on 16 vCPUs (AMD EPYC), summing to 5.8 min.", "Gaussian-process model of a hybrid's correction to the bands, 3 runs: 1 s each on 4 vCPUs (Intel Xeon), summing to 3 s.", "HSE06+SOC single point with band energies, 5 runs (20 atoms, 3×3×3 k-mesh, bands at 6 k-points, light settings): 2.5 to 5.7 min each on 32 vCPUs, summing to 19 min.", "BoltzTraP2, band interpolation and Boltzmann transport (20 atoms, 13 bands, 112 irreducible k-points): 4 s on 4 vCPUs (Intel Xeon).", "BoltzTraP2, band interpolation and search for valleys (20 atoms, 13 bands, 112 irreducible k-points): 2 s on 4 vCPUs (Intel Xeon).", "Together these used 12 vCPU-hours."]}}